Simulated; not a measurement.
{"formula": "Ba5Sb", "space_group": "C2/m", "property": "Bader charges", "method": {"name": "r²SCAN, with Bader's analysis of the density", "program": "our DFT code", "known_error": "In our tests on over 100 crystals, our DFT code's and VASP's mean charges of an element differed by 0.01 e in the median, and by about 0.3 e at most, in perchlorates, where our DFT code's match a calculation with all the electrons."}, "notes": ["Sites are numbered by element in the order of the structure's list, and are given only where an element's atoms differ by 0.05 e or more.", "A Bader charge is not an oxidation state: in a salt it's usually smaller, and in an alloy it also counts how the atoms share the space.", "Our own script averages the atoms' charges, and gives any maximum of the density on a bond between two like atoms of a non-metal or metalloid to those atoms.", "Electrons between the atoms, as in an electride, count as an atom's unless the density has a maximum there.", "The values leave out spin–orbit coupling."], "caution": "The crystal's structure or ground state is in some doubt; see the notes after the results.", "values": {"mean_charges_e": {"Ba": 0.4, "Sb": -2.01}, "charges_of_unlike_sites_e": {"Ba1": 0.15, "Ba2": 0.6, "Ba3": 0.33}, "mean_basin_volumes_Å3": {"Ba": 57.6, "Sb": 58.9}}, "structure": {"cell": {"a": 15.456, "b": 4.514, "c": 11.147, "beta": 116.93}, "sites": [["Ba", "2a", 0, 0, 0], ["Ba", "4i", 0.3369, 0, 0.2329], ["Ba", "4i", 0.3793, 0, 0.6151], ["Sb", "2c", 0, 0, 0.5]], "relaxed_in": "r²SCAN", "starting_structure": "a calculated one from the Alexandria database"}, "ground_state": {"method": "r²SCAN", "program": "our DFT code", "energy_above_hull_meV_per_atom": 82, "magnetic_order": "ferromagnetic"}, "notes_on_the_results": {"notes": ["The remaining notes are on the crystal's structure and ground state.", "DFT often gives a metal weak moments that the real one lacks, so this one's may not be real."]}, "run_times": {"this_property": ["Our DFT code, r²SCAN single point with Bader charges (6 atoms, 288 k-points, spin-polarised): 4.2 min on 16 vCPUs (AMD EPYC)."]}}